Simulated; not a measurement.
{"formula": "CdCl2", "space_group": "R-3m", "property": "the optical frequencies, with the atoms that move in each", "method": {"name": "lattice dynamics at Γ, starting from the crystal as relaxed in vdW-DF-cx", "program": "VASP 6.6.1", "run_in": "vdW-DF-cx", "as_run": ["VASP calculated the vibrations at Γ from displacements in vdW-DF-cx, for the relaxed crystal."], "in_general": "The harmonic frequencies at the zone centre of the primitive cell are calculated in the ground state's own method and magnetic order, for a metal or an insulator. They leave out the longitudinal shift, anharmonicity and the rest of the zone, so they can't show that a crystal is stable. Against 15 or more crystals' measurements, r²SCAN's and HSE06's highest frequency was typically 2 or 3% off, more if soft. Our DFT code gives the force constants, or VASP the forces on displaced atoms, from which our own scripts take them. The scripts impose the crystal's symmetry and the acoustic sum rule, and find the modes."}, "notes": ["VASP calculated the vibrations at Γ from displacements in vdW-DF-cx, for the relaxed crystal."], "values": {"lowest_optical_vibration_at_Γ_in_cm⁻¹": 126, "highest_vibration_at_Γ_without_the_longitudinal_shift_in_cm⁻¹": 222}, "structure": {"cell": {"a": 3.822, "c": 17.851}, "sites": [["Cd", "3a", 0, 0, 0], ["Cl", "6c", 0, 0, 0.2524]], "relaxed_in": "vdW-DF-cx", "starting_structure": "a measured one from the Crystallography Open Database"}, "notes_on_the_results": {"notes": ["Optical vibrations at Γ in cm⁻¹, each with the element that has the largest share of its kinetic energy: 126 (×2, 100% Cl), 151 (×2, 61% Cl), 207 (61% Cl), 222 (100% Cl). In a polar crystal these are the transverse frequencies.", "Each element's frequency in cm⁻¹, if one of its atoms moved in every primitive cell, all in step, with the other atoms held, as a root mean square over sites and directions: Cd 107 and Cl 150. That leaves out the forces between an atom and its own copies, the nearest 3.8 Å away, so an atom that moved alone could be far faster. The root mean square of all the frequencies at Γ, with the three acoustic ones as zero, is 137 cm⁻¹."]}, "run_times": {"this_calculation": ["VASP, vdW-DF-cx forces in one displaced cell for Γ phonons, 3 runs (3 atoms, 108 k-points): 20 to 32 s each on 16 vCPUs, summing to 74 s."]}}